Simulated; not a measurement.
{"formula": "Y10Bi3Sb3", "space_group": "P-62m", "property": "electric field gradients and quadrupole couplings", "method": {"name": "r²SCAN+rVV10", "program": "dft", "known_error": "In our tests on 74 crystals, none a known magnet or with a U, 83 quadrupole couplings lay typically 10% from the measured ones, but small ones can be far off, and in four salts with nearly degenerate d orbitals Fe's Mössbauer splittings were mostly 1.6 to 3 times too large."}, "notes": ["The gradients are for atoms at rest. Vzz is the tensor's principal value of largest size. A coupling is the size of eQVzz/h, for the isotope's tabulated quadrupole moment Q (Stone, IAEA, INDC(NDS)-0833, 2021, and for Bi arXiv:2503.19488). A site's number counts its element's sites in the structure's order. The gradients are calculated with harder PAW data than usual, which can change the gradients at elements other than Bi by about a tenth.", "Spin–orbit coupling is left out, which can move the gradients at and beside Bi and Sb. In our tests it moved some heavy elements' by next to nothing, and Bi's in Bi₂Se₃ by over half.", "The gradients are those of the magnetic state, whose order, uneven filling of the orbitals or slight distortion can give a site a gradient or an asymmetry that the structure's symmetry forbids. Where it makes a site's atoms differ, the largest is given. An NQR line leaves out the hyperfine field of that order, which would split it."], "caution": "Some of these results are doubtful; see the notes after them.", "values": {"sites": {"Y1": {"Vzz_1e21_V_per_m2": -3.74, "asymmetry": 0.63}, "Y2": {"Vzz_1e21_V_per_m2": -4.88, "asymmetry": 0.59}, "Y3": {"Vzz_1e21_V_per_m2": 3.43, "asymmetry": 0.0}, "Bi": {"Vzz_1e21_V_per_m2": 16.3, "asymmetry": 0.21, "Vzz_axis": "along c", "isotope": "209Bi", "quadrupole_coupling_size_MHz": 166, "highest_NQR_line_MHz": 27.6}, "Sb": {"Vzz_1e21_V_per_m2": 6.92, "asymmetry": 0.28, "isotope": "121Sb", "quadrupole_coupling_size_MHz": 90.9, "highest_NQR_line_MHz": 26.8}}}, "structure": {"cell": {"a": 9.037, "c": 6.338}, "sites": [["Y", "3f", 0.2468, 0, 0], ["Y", "3g", 0.7521, 0, 0.5], ["Y", "4h", "1/3", "2/3", 0.2539], ["Bi", "3f", 0.6112, 0, 0], ["Sb", "3g", 0.3863, 0, 0.5]], "relaxed_in": "r²SCAN+rVV10", "starting_structure": "a calculated one from the Alexandria database"}, "ground_state": {"method": "r²SCAN+rVV10", "program": "dft", "energy_above_hull_meV_per_atom": 3, "magnetic_order": "ferromagnetic", "kind_of_order_is_decided_in_this_method": false}, "notes_on_the_results": {"notes": ["By Löwdin's projections, Bi's p orbital along the axis of Vzz holds 1.24 electrons, and the two across it 1.28 each on average. These counts move charge from anions to cations, so they compare only between sites with like neighbours, and to about 0.03 electron. In our tests an imbalance of under 0.2 electron followed the gradient poorly.", "At Y1, Y2, Y3 and Sb, a coarser mesh of k-points may change the gradient by up to a quarter, or by 0.04 × 10²¹ V/m² where it is small.", "The remaining notes are on the crystal's structure and ground state.", "The magnetic order is undecided, since the lowest states are too close to rank with confidence. DFT often gives a metal weak moments that the real one lacks, so this one's may not be real."]}, "run_times": {"this_property": ["r²SCAN+rVV10 single point with electric field gradients, 2 runs (16 atoms, spin-polarised, 800 eV cutoff): 4.2 min (288 k-points) and 6.8 min (490 k-points) on 16 vCPUs (AMD EPYC).", "r²SCAN+rVV10 single point (16 atoms, 288 k-points, spin-polarised): 2.5 min on 16 vCPUs (AMD EPYC).", "Together these used 3.6 vCPU-hours."]}}